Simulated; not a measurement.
{"formula": "Zr5GeBi2", "space_group": "Pbam", "property": "Bader charges", "method": {"name": "r²SCAN, with Bader's analysis of the density", "program": "our DFT code", "known_error": "In our tests on over 100 crystals, our DFT code's and VASP's mean charges of an element differed by 0.01 e in the median, and by about 0.3 e at most, in perchlorates, where our DFT code's match a calculation with all the electrons."}, "notes": ["Sites are numbered by element in the order of the structure's list, and are given only where an element's atoms differ by 0.05 e or more.", "A Bader charge is not an oxidation state: in a salt it's usually smaller, and in an alloy it also counts how the atoms share the space.", "Our own script averages the atoms' charges, and gives any maximum of the density on a bond between two like atoms of a non-metal or metalloid to those atoms.", "Electrons between the atoms, as in an electride, count as an atom's unless the density has a maximum there.", "The values leave out spin–orbit coupling."], "structure": {"cell": {"a": 7.565, "b": 11.639, "c": 4.179}, "sites": [["Zr", "2a", 0, 0, 0], ["Zr", "4g", 0.133, 0.2937, 0], ["Zr", "4h", 0.2052, 0.571, 0.5], ["Ge", "2c", 0, 0.5, 0], ["Bi", "4h", 0.0874, 0.8239, 0.5]], "relaxed_in": "r²SCAN", "starting_structure": "a calculated one from the Alexandria database"}, "values": {"mean_charges_e": {"Zr": 1.06, "Ge": -1.9, "Bi": -1.69}, "charges_of_unlike_sites_e": {"Zr1": 0.67, "Zr2": 1.21, "Zr3": 1.1}, "mean_basin_volumes_Å3": {"Zr": 18.3, "Ge": 27.1, "Bi": 32.6}}, "ground_state": {"method": "r²SCAN", "program": "our DFT code", "energy_above_hull_meV_per_atom": 89, "magnetic_order": "none"}, "run_times": {"this_property": ["Our DFT code, r²SCAN single point with Bader charges (16 atoms, 240 k-points): 28 s on 16 vCPUs (Intel Xeon)."]}}